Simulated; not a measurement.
{"formula": "Hf3InC", "space_group": "Cmcm", "property": "orbital make-up of the electronic states", "method": {"name": "r²SCAN, with Löwdin's projections of the states", "program": "our DFT code", "known_error": "In our tests on 61 crystals, our DFT code and VASP agreed within 0.05 eV on a centre and 1 point on a share nine times in ten, but another choice of orbitals often changes a share by 10 to 60% of itself, and typically moves a centre by 0.1 eV, or by 0.3 for an early metal's d and 0.7 for a metal's p."}, "notes": ["Our DFT code projects the states on free atoms' orbitals, made orthogonal by Löwdin's method, and our own script averages over energy, so counts and shares are approximate.", "A shell's centre is the mean energy of the middle 80% of its filled states, over all its element's atoms, and its marks are the means around their 10% and 90% points. Its count includes its share of the bonds, so a formally empty shell has one too.", "Energies are from the Fermi level, and states are counted down to −17 eV. A shell may have gaps between its marks, so its centre is a mean and needn't be a level. Weight in a distant band can pull a mark far out, and the centre too.", "Densities of states are of both spins, and are converged to about 5%, except beside narrow peaks and in dips. Those at the Fermi level are averaged over about 0.1 eV, so beside a steep edge they take in its tail.", "The rest of the states lies in shells that aren't named, such as most elements' outer s, or in no orbital, as between the atoms. Most metals' empty p shells aren't projected on, so their neighbours' counts and shares take in part of that weight.", "These states are calculated without spin–orbit coupling, which would split Hf 5d and In 5p."], "values": {"filled_shells": {"Hf 5d": {"electrons_per_atom": 2.9, "centre_eV": -2.33, "lower_mark_eV": null, "upper_mark_eV": -0.4}, "In 5s": {"electrons_per_atom": 1.1, "centre_eV": -6.26, "lower_mark_eV": -7.7, "upper_mark_eV": -3.1}, "In 5p": {"electrons_per_atom": 2.5, "centre_eV": -2.45, "lower_mark_eV": -5.7, "upper_mark_eV": -1.0}, "C 2p": {"electrons_per_atom": 3.3, "centre_eV": -3.62, "lower_mark_eV": -5.2, "upper_mark_eV": -2.1}}, "states_at_the_fermi_level_per_eV_per_atom": 0.5, "mean_states_per_eV_per_atom_in_ranges_from_the_fermi_level": {"−1.5 to 0 eV": 0.6, "−0.3 to 0 eV": 0.5, "0 to 0.3 eV": 0.5, "0 to 1.5 eV": 0.46}, "shares_at_the_fermi_level_percent": {"Hf 5d": 85, "In 5p": 7, "C 2p": 3, "In 5s": 1, "the rest": 5}, "states_at_the_fermi_level_per_eV_per_atom_of_its_element": {"Hf 5d": 0.71, "In 5s": 0.017, "In 5p": 0.17, "C 2p": 0.066}}, "structure": {"cell": {"a": 3.372, "b": 11.815, "c": 9.165}, "sites": [["Hf", "4c", 0, 0.0331, 0.25], ["Hf", "8f", 0, 0.3757, 0.0373], ["In", "4c", 0, 0.7475, 0.25], ["C", "4a", 0, 0, 0]], "relaxed_in": "r²SCAN", "starting_structure": "a calculated one from the Alexandria database"}, "ground_state": {"method": "r²SCAN", "program": "our DFT code", "energy_above_hull_meV_per_atom": 16, "magnetic_order": "none"}, "notes_on_the_results": {"notes": ["Part of Hf 5d lies far down, among the s bands, which pull its lower mark down to −6.8 eV, so that isn't given as a value.", "Within 1.5 eV of the Fermi level the density of states, per eV and atom and averaged over about 0.1 eV, is highest (0.91) at −1.45 eV. Within 1.5 eV of the Fermi level it is lowest (0.37) at +1.25 eV."]}, "run_times": {"this_property": ["Our DFT code, r²SCAN single point with density of states (10 atoms, 484 k-points, 2,800-point k-mesh for the density of states): 44 s on 16 vCPUs (AMD EPYC)."]}}